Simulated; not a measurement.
{"formula": "Zn7V3O12(SO4)(OH)3", "space_group": "P6_3mc", "property": "spin–orbit splittings at the band edges", "method": {"name": "r²SCAN with spin–orbit coupling", "program": "dft", "known_error": "In our tests on 11 semiconductors with no atom heavier than tellurium, r²SCAN's split-off energies were typically 5% under the measured ones (in Carrier and Wei, arXiv:cond-mat/0403409), while its gaps are usually too narrow, and its spin splittings have had only one test against measurement (Sakano et al., arXiv:1205.3005)."}, "notes": ["The bands, and so the gap, were made self-consistent with spin–orbit coupling, with no atom moved.", "The remaining notes are on the crystal's structure and ground state.", "In our tests on thirteen oxides of pentavalent V, the gap in r²SCAN was from 13% narrower than the measured one to 30% wider, and more often wider."], "structure": {"cell": {"a": 12.736, "c": 5.167}, "sites": [["Zn", "2a", 0, 0, 0], ["Zn", "12d", 0.0791, 0.4254, 0.1825], ["V", "6c", 0.151, 0.849, 0.7075], ["H", "6c", 0.4362, 0.5638, 0.7956], ["S", "2b", "1/3", "2/3", 0.4263], ["O", "2b", "1/3", "2/3", 0.7067], ["O", "6c", 0.0743, 0.9257, 0.7498], ["O", "6c", 0.1916, 0.8084, 0.9961], ["O", "6c", 0.3965, 0.6035, 0.3221], ["O", "6c", 0.473, 0.527, 0.8981], ["O", "12d", 0.0674, 0.3468, 0.5277]], "relaxed_in": "r²SCAN", "starting_structure": "a calculated one from the Materials Project"}, "values": {"r²SCAN_gap_without_the_coupling_eV": 3.01, "r²SCAN_gap_with_the_coupling_eV": 3.01, "valence_top_at": "Γ", "conduction_bottom_at": "K", "valence_spin_splitting_meV": 0, "valence_spin_splitting_coefficient_α_eV_Å": "under 0.05", "conduction_spin_splitting_meV": 0}, "ground_state": {"method": "r²SCAN", "program": "dft", "energy_above_hull_meV_per_atom": 0, "magnetic_order": "none"}, "notes_on_the_results": {"notes": ["Without the coupling, neither edge is a threefold level that lies clear of the other bands, so no split-off energy is given.", "Spins at the valence edge: the band's two branches lie within 1 meV of each other. Near Γ they have no splitting that is linear in k, or one with a coefficient under 0.05 eV Å.", "Spins at the conduction edge: the band's two branches lie within 1 meV of each other. The edge is a valley away from the k-points at which time reversal makes them meet, so it has no linear coefficient."]}, "run_times": {"this_property": ["r²SCAN+SOC single point with band energies (66 atoms, 20 k-points, with a search for the band edges over many further k-points): 4.2 min on 16 vCPUs (AMD EPYC)."]}}